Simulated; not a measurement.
{"formula": "C4H6AuClN2", "space_group": "P-1", "property": "Mössbauer parameters", "of": {"nucleus": "197Au"}, "method": {"name": "r²SCAN+rVV10", "program": "dft", "known_error": "Those of linear gold(I) were 11 to 38% too small, and those of square-planar gold(III) up to 1.9 mm/s off, most of all where the measured one is near zero."}, "notes": ["Spin–orbit coupling is left out, which can move the gradients at and beside Au. In our tests it moved some heavy elements' by next to nothing, and Bi's in Bi₂Se₃ by over half.", "The line was fitted to shifts from −1.47 to +2.45 mm/s, so one outside that range may be further off.", "The remaining notes are on the crystal's structure and ground state.", "In a crystal of molecules, the gap in r²SCAN+rVV10 was typically 35 to 45% narrower than by G₀W₀ in our tests.", "With spin–orbit coupling a gap in r²SCAN+rVV10 is usually too narrow, so it needn't be nearer the real one than the gap without."], "values": {"sites": {"Au1": {"isomer_shift_mm_per_s": null, "quadrupole_splitting_mm_per_s": -6.14, "Vzz_1e21_V_per_m2": -57.8, "asymmetry": 0.09, "Vzz_axis": "towards a neighbouring N"}, "Au2": {"isomer_shift_mm_per_s": null, "quadrupole_splitting_mm_per_s": -6.34, "Vzz_1e21_V_per_m2": -58.3, "asymmetry": 0.39, "Vzz_axis": "towards a neighbouring N"}, "Au3": {"isomer_shift_mm_per_s": null, "quadrupole_splitting_mm_per_s": -4.18, "Vzz_1e21_V_per_m2": -39.0, "asymmetry": 0.26, "Vzz_axis": "towards a neighbouring Cl"}}}, "structure": {"cell": {"a": 8.996, "b": 8.742, "c": 9.932, "alpha": 66.74, "beta": 81.02, "gamma": 61.16}, "sites": [["Au", "1a", 0, 0, 0], ["Au", "1f", 0.5, 0, 0.5], ["Au", "2i", 0.1949, 0.9709, 0.6809], ["C", "2i", 0.069, 0.2333, 0.1132], ["C", "2i", 0.1701, 0.4189, 0.1759], ["C", "2i", 0.2701, 0.1207, 0.9733], ["C", "2i", 0.3075, 0.2293, 0.016], ["C", "2i", 0.3308, 0.6327, 0.2654], ["C", "2i", 0.3435, 0.328, 0.6019], ["C", "2i", 0.3797, 0.8207, 0.3708], ["C", "2i", 0.3905, 0.4187, 0.6579], ["N", "2i", 0.1209, 0.1246, 0.0347], ["N", "2i", 0.1793, 0.2992, 0.1034], ["N", "2i", 0.4356, 0.6774, 0.3251], ["N", "2i", 0.4883, 0.1789, 0.5847], ["H", "2i", 0.0439, 0.7358, 0.824], ["H", "2i", 0.0389, 0.4966, 0.2009], ["H", "2i", 0.2172, 0.5154, 0.1023], ["H", "2i", 0.2034, 0.6893, 0.3058], ["H", "2i", 0.2191, 0.3585, 0.5722], ["H", "2i", 0.2475, 0.3323, 0.2779], ["H", "2i", 0.2474, 0.9152, 0.3753], ["H", "2i", 0.3357, 0.044, 0.902], ["H", "2i", 0.3184, 0.5418, 0.6857], ["H", "2i", 0.327, 0.6921, 0.1457], ["H", "2i", 0.3872, 0.4808, 0.3014], ["H", "2i", 0.4106, 0.2643, -0.0065], ["Cl", "2i", 0.016, 0.2257, 0.494], ["Cl", "2i", 0.3665, 0.7058, 0.8671]], "relaxed_in": "r²SCAN+rVV10", "starting_structure": "a measured one from the Crystallography Open Database"}, "ground_state": {"method": "r²SCAN+rVV10", "program": "dft", "energy_above_hull_meV_per_atom": 242, "magnetic_order": "none"}, "notes_on_the_results": {"notes": ["The parameters are for atoms at rest. Velocities are for the γ ray of 77.3 keV. The splitting has the sign of eQVzz, for the ground level's tabulated quadrupole moment Q of +547 mb (Stone, IAEA, INDC(NDS)-0833, 2021). A site's number counts its element's sites in the structure's order.", "At Au1 the isomer shift comes out as +2.63 mm/s.", "At Au2 the isomer shift comes out as +2.81 mm/s.", "At Au3 the isomer shift comes out as +0.82 mm/s.", "By Löwdin's projections in the DFT code, Au1's d orbitals hold 9.56 electrons, and dxy + dx²−y² − (dxz + dyz)/2 − dz² is +0.38, with z along the axis of Vzz; Au2's d orbitals hold 9.55 electrons, and dxy + dx²−y² − (dxz + dyz)/2 − dz² is +0.39, with z along the axis of Vzz; Au3's d orbitals hold 9.69 electrons, and dxy + dx²−y² − (dxz + dyz)/2 − dz² is +0.27, with z along the axis of Vzz. These counts move charge from anions to cations, so they compare only between sites with like neighbours, and to about 0.03 electron. A positive imbalance makes Vzz more positive, but uneven p orbitals, which aren't counted, often outweigh it.", "The isomer shift is against a source in Pt, from the density at the nucleus by a straight line that is fitted to the measured shifts of 12 sites. It misses those by nearly a fifth of their range, so the shift isn't given as a value.", "The remaining notes are on the crystal's structure and ground state.", "Its volume ends 8% smaller and its cell's b ends 7% shorter than in the measured structure from which it began. The calculation leaves out thermal and zero-point expansion."]}, "run_times": {"this_property": ["r²SCAN+rVV10 single point with electric field gradients (56 atoms, 80 k-points): 1.7 min on 4 vCPUs (Intel Xeon).", "r²SCAN+rVV10 single point (56 atoms, 80 k-points): 59 s on 16 vCPUs (AMD EPYC).", "Together these used 23 vCPU-minutes."]}}